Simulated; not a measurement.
{"formula": "KLuW2O8", "space_group": "C2/c", "property": "sound speeds, the Debye temperature, and rough estimates of the thermal conductivity", "method": {"name": "Christoffel's equation for sound, starting from the crystal as relaxed in PBE", "program": "dft", "in_general": "The elastic constants, from strained cells in the ground state's own method, give the speeds and the Debye temperature. Cahill's model gives the conductivity of a glass, and Slack's formula a rough one for the crystal, with no scattering calculated and the anharmonicity guessed from Poisson's ratio. In our test on 51 measured crystals, with r²SCAN's elastic constants, Slack's was typically off by a factor of 2.6, either way. The ground state's own program gives the stresses. Our own scripts fit the elastic constants to them, and apply the published formulas."}, "structure": {"cell": {"a": 10.862, "b": 10.361, "c": 7.588, "beta": 131.27}, "sites": [["K", "4e", 0, 0.2029, 0.25], ["Lu", "4e", 0, 0.7745, 0.25], ["W", "8f", 0.1969, 0.4983, 0.2342], ["O", "8f", 0.0185, 0.3904, 0.9625], ["O", "8f", 0.1325, 0.0906, 0.6945], ["O", "8f", 0.1915, 0.425, 0.4438], ["O", "8f", 0.2129, 0.153, 0.1171]], "relaxed_in": "PBE", "starting_structure": "a measured one from the Crystallography Open Database"}, "values": {"longitudinal_sound_speed_of_a_polycrystal_in_km/s": null, "shear_sound_speed_of_a_polycrystal_in_km/s": null, "Debye_mean_of_the_sound_speeds_in_km/s": null, "highest_sound_speed_in_any_direction_in_km/s": null, "lowest_sound_speed_in_any_direction_in_km/s": null, "acoustic_impedance_of_a_polycrystal_in_MRayl": null, "Debye_temperature_from_the_elastic_constants_in_K": null, "least_lattice_thermal_conductivity_at_300_K_by_Cahill's_model_in_W/(m_K)": null, "lattice_thermal_conductivity_at_300_K_by_Slack's_formula_in_W/(m_K)": null}, "notes_on_the_results": {"notes": ["Sound, from the elastic constants by the DFT code's PBE: there are no speeds to give.", "Elastic constants in GPa (atoms relaxed under strains of about 1%, x along a and y in the plane of a and b): C₁₁ = 108, C₁₂ = 40.7, C₁₃ = 62.5, C₂₂ = 157, C₂₃ = 74.6, C₃₃ = 158, C₄₄ = 53.6, C₅₅ = 53.6, C₆₆ = −1.0, C₁₅ = −6.2, C₂₅ = 5.2, C₃₅ = 18.4, C₄₆ = −15.8.", "The crystal is mechanically unstable, and has no moduli: a strain in the proportions ε₄ = 0.3, ε₆ = 1 lowers its energy."]}, "run_times": {"this_calculation": ["PBE relaxation in a fixed cell for the elastic constants, 9 runs (24 atoms, 60 k-points): from 15 s to 44 s (both of those: 6 steps) on 16 vCPUs, summing to 3.4 min."]}}